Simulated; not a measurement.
{"formula": "Ni6GaSb", "space_group": "P4/mmm", "property": "band gap", "method": {"name": "HSE06, without phonons or spin–orbit coupling", "program": "dft", "known_error": "In our tests HSE06 closed several narrow gaps, of up to 0.3 eV, and an optical one of 0.75 eV. A zero can also be false where the real crystal has a lower symmetry."}, "notes": ["The run keeps the crystal's symmetry, so it could miss a gap that needs orbitals or charges to order."], "caution": "Some of these results are doubtful; see the notes after them.", "structure": {"cell": {"a": 3.623, "c": 7.188}, "sites": [["Ni", "1a", 0, 0, 0], ["Ni", "1b", 0, 0, 0.5], ["Ni", "4i", 0, 0.5, 0.2397], ["Ga", "1c", 0.5, 0.5, 0], ["Sb", "1d", 0.5, 0.5, 0.5]], "relaxed_in": "r²SCAN", "starting_structure": "a calculated one from the Alexandria database"}, "values": {"band_gap_eV": 0.0, "sizes_of_the_largest_moments_within_atomic_spheres_μB": {"Ni": 0.85}}, "ground_state": {"method": "r²SCAN", "program": "dft", "energy_above_hull_meV_per_atom": 6, "band_gap_eV": 0.0, "band_gap_with_spin_orbit_eV": 0.0, "magnetic_order": "antiferromagnetic", "kind_of_order_is_decided_in_this_method": false}, "notes_on_the_results": {"notes": ["HSE06's run for the gap ends with other moments than the ground state's: the moment on one Ni goes from 0.14 to 0.49 μB.", "The remaining notes are on the crystal's structure and ground state.", "The magnetic order is undecided, since the lowest states are too close to rank with confidence. DFT often gives a metal weak moments that the real one lacks, so this one's may not be real."]}, "run_times": {"this_property": ["HSE06 single point with band energies (16 atoms, 98 k-points, bands at 7 k-points, spin-polarised): 94 s on 16 vCPUs (AMD EPYC)."]}}